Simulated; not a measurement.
{"material": "amorphous Ti₆₁Ge₂₂Nb₁₇ oxide", "nominal_atomic_percent": {"Ge": 7.13, "Nb": 5.51, "O": 67.59, "Ti": 19.77}, "how_its_cells_were_made": "The learned potential PET-MAD-S 1.6 cooled 6 melts of about 101 atoms (starting temperature 2900 to 3400 K) at 65 to 74 K/ps, with its pressure corrected to DFT's, to 45% of their starting temperature, and then to 300 K in a few ps. VASP, in r²SCAN+rVV10 without spin, then relaxed each glass's atoms and volume at 0 K. Springs kept the hot anions from pairing. So fast a quench leaves more disorder than a real glass has, and the composition may really crystallise or unmix.", "cells": 6, "density": {"method": "The volume that VASP's r²SCAN+rVV10 gave after the learned potential's quench.", "known_error": "It was 4% from the measured density (root mean square) in 45 oxide glasses and dense films.", "g_per_cm3": 4.06}, "thermal_conductivity": {"method": "Calculated by the harmonic theory of Allen and Feldman, in r²SCAN+rVV10 without spin, by our plane-wave PAW DFT code. That relaxed each cell's atoms again at its volume, to 0.003 eV/Å, and found its force constants by perturbation theory, at 500 eV and Γ. They were interpolated to 4×4×4 wavevectors, with the long-ranged forces of the Born charges. A mode's diffusivity sums its couplings to the others by the heat flux, and we gave that sum's delta function a Gaussian's standard deviation of 1.1 to 1.2 meV, which is four spacings of the lower half of the modes. The modes have Bose–Einstein statistics, and the structure is frozen at every temperature. Anharmonicity, the long free paths of sound waves, any electrons' heat and a film's interfaces are left out.", "known_error": "It usually reads low, and it failed its check on films. For about 55 bulk oxide glasses at room temperature, it gave a median 0.8 of the measured value, and 0.65 to 1.1 for eight in ten. About a quarter of those were measured as diffusivities, which we multiplied by our own heat capacities. For 19 oxide and nitride films the median was 0.8 too, but that range was 0.5 to 1.6, and it predicted the changes between one laboratory's films no better than assuming none. In–Zn and In–Ga–Zn oxides read 0.45 to 0.75, and no oxide of Hf or Zr could be checked. Other temperatures are nearly unchecked, and the cold values can be much lower still, as Si₃N₄'s was at 100 K.", "numerical_tests": "In tests on three to fourteen oxide cells each, other k-points, a higher cutoff or HSE06 moved the value at 300 K by under 2%. Twice the atoms moved Al₂O₃'s by 2%, and SiO₂'s by −1 ± 8%. VASP's force constants, with our own sum, agreed within 3% in two cells.", "cautions": ["Some of these results are doubtful; see the notes after them."], "at_300_k_w_per_m_k": 0.958, "its_standard_error_over_the_cells": 0.02, "by_cell_at_300_k_w_per_m_k": {"1": 0.993, "2": 0.93, "3": 1.0, "4": 0.862, "5": 0.953, "6": 1.01}, "thermal_diffusivity_at_300_k_mm2_per_s": 0.401, "by_temperature_w_per_m_k": {"100 K": 0.462, "150 K": 0.651, "200 K": 0.787, "250 K": 0.886, "300 K": 0.958, "400 K": 1.05, "500 K": 1.11, "600 K": 1.14}, "notes_on_the_results": {"cautions": ["In cells 1, 4 and 6, some interpolated modes away from Γ are imaginary, and are left out.", "In cell 6, halving or doubling the Gaussian changes the value at 100 K by 11%."]}}, "minimum_thermal_conductivity": {"method": "Cahill and Pohl's formula, for comparison, with the speeds of sound from Voigt's averages of VASP's r²SCAN+rVV10 elastic constants. For those a learned potential proposed how the ions follow a strain.", "known_error": "For about 75 oxides and nitrides, the value at 300 K was a median 1.0 times the measured one, and 0.7 to 1.6 for eight in ten. Such cells' Young's moduli average about a fifth under the measured ones, so the speeds are probably a tenth low.", "longitudinal_and_transverse_speeds_km_per_s": [5.4, 2.89], "at_300_k_w_per_m_k": 1.0, "at_high_temperature_w_per_m_k": 1.2}, "thermodynamics": {"method": "Our harmonic sums over the same r²SCAN+rVV10 modes of our DFT code, at constant volume.", "known_error": "They weren't checked against measurements. They leave out anharmonicity, expansion, the glass transition and the configurational entropy.", "heat_capacity_j_per_g_k": {"100 K": 0.223, "150 K": 0.35, "200 K": 0.451, "250 K": 0.529, "300 K": 0.587, "400 K": 0.664, "500 K": 0.71, "600 K": 0.738}, "vibrational_entropy_at_300_k_j_per_k_and_mole_of_atoms": 17.8, "zero_point_energy_mev_per_atom": 75.6}, "vibrations": {"method": "Our sums over the same harmonic r²SCAN+rVV10 modes and Allen–Feldman diffusivities of our DFT code, with the cells pooled. A participation ratio is 1 where all atoms share a mode's energy equally.", "known_error": "They weren't checked against measurements. In four cells of various glasses, VASP's wavenumbers agreed within about 5 cm⁻¹ (root mean square). So small a cell describes the lowest band poorly, and overstates a localised mode's participation ratio.", "columns": ["per cent of the modes", "their mean diffusivity in mm²/s", "per cent of the conductivity at 300 K", "their mean participation ratio at Γ", "per cent of the infrared intensity at Γ, by the Born charges of every cell"], "by_wavenumber_per_cm": {"0 to 100": [6.4, 0.764, 16.7, 0.35, 0.5], "100 to 200": [16.3, 0.488, 26.2, 0.44, 3.7], "200 to 300": [18.1, 0.407, 22.7, 0.47, 11.7], "300 to 400": [14.1, 0.336, 13.1, 0.43, 15.3], "400 to 500": [12.3, 0.269, 7.9, 0.36, 18.7], "500 to 600": [11.0, 0.252, 5.6, 0.32, 18.2], "600 to 700": [7.5, 0.271, 3.3, 0.24, 14.0], "700 to 800": [5.6, 0.302, 2.2, 0.24, 9.6], "800 to 900": [5.3, 0.313, 1.7, 0.21, 5.9], "900 to 1000": [3.3, 0.237, 0.6, 0.13, 2.3], "1000 to 1100": [0.2, 0.025, 0.0, 0.04, 0.1]}}, "dielectric_response": {"method": "Perturbation theory in r²SCAN+rVV10 by our DFT code, on a shifted 2×2×2 mesh, with the ions' part from the harmonic modes at Γ. One soft mode can dominate that part in a cell, so these are medians over every cell.", "known_error": "These weren't themselves checked against measurements. In 356 oxide cells both constants were a median 2% above those of a method in VASP, whose static constant erred by about 25% against measured oxides. That one was 1.6 to 1.8 times too high for five of nine films with much La or Zr, and only 0.4 to 0.6 of the four highest measured constants, those of Nb₂O₅, SrTa₂O₆, LaLuO₃ and a bismuth borate.", "electronic_dielectric_constant": 4.7, "static_dielectric_constant": 19.8, "mean_born_charges_e": {"Ge": 4.04, "Nb": 6.12, "O": -2.41, "Ti": 5.1}}, "run_times": ["r²SCAN+rVV10 relaxation, perturbation theory with a field and Allen–Feldman sums in our DFT code, 6 runs (98 to 102 atoms): 536 to 696 s each on 16 vCPUs (AMD EPYC)."]}